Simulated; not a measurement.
{"formula": "Ag2InGaO4", "space_group": "P-3m1", "property": "point defect", "of": {"defect": "Dy on Ag's site"}, "method": {"name": "r²SCAN supercell at one k-point, searched from several starting structures in PBEsol, corrected for its size, and set against HSE06's band edges, with the 4f electrons of Dy held in the core, as many as Dy³⁺ has", "program": "VASP 6.6.1, with our DFT code for the band edges and the permittivity, and pydefect 0.10.1 for the correction", "known_error": "This sort of defect wasn't checked systematically, but donors' levels deeper than 0.1 eV were 0.4 eV from measured ones on average, and anion vacancies' 0.6 eV; any level at which the 4f shell of Dy gains or loses an electron is missing, and so is any charge that needs one; formation energies were 0.5 eV off for Schottky and Frenkel pairs, nearly all in halides, and a like calculation of neutral oxygen vacancies was 0.8 eV off."}, "notes": ["Charges from +2 to 0 were calculated, in a supercell of 96 atoms whose images lie 10.8 Å apart. There, at one mean-value k-point, away from Γ, VASP relaxed nine defect structures with PBEsol, and then, with r²SCAN, the best at each charge that the defect held. A relaxation stops, often at its first step in the second functional, once it is predicted to gain under 4 meV more in the first or 8 meV in the second, and that gain is counted. One that runs out of steps may have up to 50 meV left. The size correction (after Kumagai and Oba) uses a static permittivity of 7.8 to 11.2 by axis.", "Only the nearest neighbours are listed, so longer bonds may be left out.", "The remaining notes are on the crystal's structure and ground state.", "r²SCAN puts Cu's and Ag's filled d levels too high, so such a compound's gap is typically 0.8 to 1.5 eV too narrow, and can close."], "caution": "Some of these results are doubtful; see the notes after them.", "values": {"host_band_gap_eV": 1.75, "stable_charges": [2, 1, 0], "further_charges_may_be_stable": true, "transition_levels": [{"charges": "+2/+1", "above_valence_band_eV": 1.57, "below_conduction_band_eV": 0.18, "kind": "shallow donor"}, {"charges": "+1/0", "above_valence_band_eV": 1.7, "below_conduction_band_eV": 0.05, "kind": "shallow donor"}], "formation_energy_with_fermi_level_at_valence_band_top_eV": {"+2": 2.38, "+1": 3.96, "0": 5.66}, "formation_energy_with_fermi_level_in_mid_gap_eV": 4.13, "growth_for_these_energies": {"chemical_potentials_from_elements_at_0_K_eV": {"Dy": -8.99, "Ag": 0.0}, "in_equilibrium_with": ["the phases into which the crystal would decompose, in its place", "elemental Ag", "solid AgGaO₂ from the Materials Project", "solid AgInO₂ from the Materials Project", "solid In₂O₃ from the Materials Project", "solid Dy₃Ga₅O₁₂ from the Materials Project"]}}, "structure": {"cell": {"a": 3.129, "c": 12.581}, "sites": [["Ag", "2d", "1/3", "2/3", 0.2575], ["In", "1a", 0, 0, 0], ["Ga", "1b", 0, 0, 0.5], ["O", "2d", "1/3", "2/3", 0.0915], ["O", "2d", "1/3", "2/3", 0.4242]], "relaxed_in": "r²SCAN", "starting_structure": "a calculated one from the Open Quantum Materials Database"}, "ground_state": {"method": "r²SCAN", "program": "our DFT code", "energy_above_hull_meV_per_atom": 49, "magnetic_order": "none"}, "notes_on_the_results": {"notes": ["Aligned by the mean electrostatic potential, HSE06's valence-band top lies 0.67 eV below r²SCAN's, and its conduction-band bottom 0.24 eV above r²SCAN's, whose gap is 0.84 eV with the supercell's settings. Unless it is said below, a deep level stays put while those edges move, so its depth changes by that edge's shift.", "The level (+2/+1) is shallow: no deeper state of its electron was found by a search that began in PBEsol, and a hydrogen-like model with a calculated band mass of 0.33 free-electron masses binds it by roughly 0.18 eV. The level (+1/0) is shallow: no deeper state of its electron was found by a search that began in PBEsol, and a hydrogen-like model with a calculated band mass of 0.33 free-electron masses binds it by roughly 0.046 eV.", "At a charge of +2, it has 2 O at 2.10 Å, where Ag had 2 O at 2.09 Å, and lies 0.6 Å off the site.", "By these energies the crystal can't form from O₂ at 1000 K and 1 bar (−1.10 eV for O), so, of the growths that its competing phases allow, the one that needs the least of that gas is taken, whether or not it is the best. These energies put the crystal 49 meV per atom above its competing phases of other formulas, so it is taken as level with them, which narrows the chemical potentials' range or fixes them.", "The 4f electrons of Dy are held in the core, so any band edge, level or trapping that they would bring is left out. No run was made at a negative charge, since the search stops where PBEsol shows no level of the defect's own for more electrons, so such a state isn't ruled out."]}, "run_times": {"this_property": ["Our DFT code, r²SCAN single point (8 atoms, 144 k-points): 5 s on 4 vCPUs (Intel Xeon 6975P-C).", "Our DFT code, HSE06 single point with band energies (8 atoms, 225 k-points, bands at 2 k-points): 49 s on 16 vCPUs (AMD EPYC).", "Our DFT code, r²SCAN single point with band energies (8 atoms, 225 k-points, bands at 4 k-points): 5 s on 4 vCPUs (Intel Xeon).", "Our DFT code, r²SCAN DFPT Γ-point phonons, permittivity and Born charges with their ground state (8 atoms, 225 k-points, further k-points of its own for the field's response): 2.6 min on 4 vCPUs (Intel Xeon Platinum 8488C).", "pydefect, finite-size charge corrections, 6 runs: 2 to 3 s each on 4 vCPUs, summing to 17 s.", "Its runs, timed or not, include those on the perfect crystal, and any on an element, but not those behind its hull of competing phases."]}}